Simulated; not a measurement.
{"material": "amorphous SiO₂/largely crystalline HfO₂ with an oxide layer of 50% Hg and 50% Sc", "family": "dipole layers between amorphous silica and largely crystalline hafnia", "design": {"dopant": "Sc", "codopant": "Hg", "share": 50}, "added_cations_1e14_per_cm2": {"Hg": 3.63, "Sc": 3.63}, "method": "Learned potentials made this structure. NEP89 quenched the two films, and PET-MAD relaxed them, and then, with every mass set to 25 u, melted the middle of the stack at 5000 K, held it at 3200 K for 4.5 ps, cooled it to 1400 K in 9 ps and then to 100 K, and relaxed it. r²SCAN at 500 eV (PAW, Γ point, dipole correction) then relaxed it for up to 12 steps, towards 0.12 eV/Å. Atoms tagged 0 stayed where the potentials put them, and those tagged 2 moved as one body. The undoped stacks' and crystalline oxides' values were calculated beforehand in the DFT code, with the same PAW files. A threshold shift is the vacuum step of a blank, which is the same stack with a layer of HfO₂, less this stack's.", "check_against_measurements": "This method missed its check: for six elements, differences between mean shifts were 0.32 V off, where 0.25 was allowed and predicting no change gives 0.44. That supports a large change's direction, and not its size. The other quantities are unchecked. No measured shift was compared for Hg. Measured with Sc alone, in other stacks: −0.05 V for a whole film of its oxide, with fixed charge taken out (Adachi et al., ECS Transactions 11(4), 157, 2007).", "limits": "There is no silicon channel, gate metal or fixed charge, and the layer was put at the interface by hand. The potentials have no explicit long-range electrostatics. PET-MAD's energies favour large dipoles more than r²SCAN's do, so it probably exaggerates differences between layers. The slab's free faces can set its gap. The melt's height is fixed by an assumed volume for each oxide, which the added thickness mostly repeats.", "note": "This is one small glass. Its step scatters from glass to glass by 0.6 to 1.2 V, depending on the layer, so only the mean of many is a prediction. A state's shares are as the DFT code divides it among the atoms, and another division would give other shares.", "zero_of_the_shifts": "The blank only adds HfO₂ to HfO₂, which should shift nothing, yet its vacuum step lies 0.26 ± 0.05 V from that of the stack with no layer, for an unknown cause. So the zero of these shifts is unsure by about that much, and those from the blank were mostly more negative than the measured ones.", "r2SCAN": {"vacuum_step_hafnia_less_silica_eV": -0.167, "slab_gap_eV": 2.577, "highest_filled_state_shares": {"O": 0.95, "Si": 0.0, "Hf": 0.05, "Hg": 0.0, "Sc": 0.0}, "lowest_empty_state_shares": {"O": 0.51, "Si": 0.06, "Hf": 0.01, "Hg": 0.41, "Sc": 0.01}, "threshold_shift_V": -0.6, "largest_force_left_eV_per_angstrom": 0.084, "dopants": {"Hg": {"effective_coordination_number": 2.57, "oxygen_bond_angstrom": 2.096, "share_of_its_oxygens_on_Si": 0.73, "share_of_its_oxygens_on_Hf": 0.36}, "Sc": {"effective_coordination_number": 4.61, "oxygen_bond_angstrom": 2.058, "share_of_its_oxygens_on_Si": 0.5, "share_of_its_oxygens_on_Hf": 0.56}}, "Si_O_Si_bridges": 40, "oxygens_on_one_Si": 16, "O_O_bonds": 0}, "structure_from_the_learned_potentials": {"cell_angstrom": [10.5, 10.5, 29.0], "elements": "O Si Si O O Si Si O O Si O O O O O O Si Si O O O O O Si O O O O O Si O O Si Si Si O O O O O Si O Si O O Si O Si O O O O O O Si Si Si O Si O Si O O O O O Si Si Si O O O O O Hf O O O O O Hf O Hf O Hf O O O O Hf O O O O O Hf O Hf Hf O Hf O O Hf Hf O O O O Hf O O Hf O O Hf Hf O Hf Hf O Hf Hf O O O Hf O O O O Hf O Hf O O Hf Hf O O O O O O O Hg O Sc Sc Hg O O Sc O O O O O O Sc Hg Hg", "tags": "100010010110110111110011000011111010011100101100100110011100101100100111222212212121221211222221122221211212112212211212111111212112211222111111111111111111111111", "positions_angstrom": [[2.816, 2.873, 10.614], [0.858, 0.258, 6.593], [0.683, 7.931, 6.246], [0.767, 7.976, 7.876], [7.447, 7.617, 15.638], [5.648, 7.048, 6.5], [1.409, 3.101, 6.658], [2.476, 9.978, 12.732], [6.904, 7.275, 5.448], [4.471, 3.123, 10.103], [9.033, 0.124, 12.06], [8.52, 2.298, 8.121], [5.118, 4.091, 11.21], [9.762, 6.308, 15.504], [2.857, 6.079, 7.965], [4.912, 1.61, 9.819], [1.591, 8.712, 13.165], [8.271, 6.344, 16.212], [8.508, 8.058, 11.06], [4.095, 4.282, 16.476], [10.346, 3.455, 6.4], [1.143, 9.414, 5.712], [1.69, 5.26, 9.902], [9.548, 9.229, 11.467], [4.306, 6.373, 5.844], [8.108, 4.556, 6.899], [7.948, 8.412, 7.532], [8.141, 2.042, 5.648], [5.587, 0.08, 11.854], [7.992, 2.79, 9.576], [8.752, 5.659, 12.155], [2.065, 8.172, 9.772], [5.028, 5.757, 11.376], [8.178, 8.204, 5.912], [6.042, 0.543, 10.385], [1.36, 10.481, 8.116], [1.685, 6.778, 5.718], [3.909, 3.956, 8.843], [6.234, 9.7, 9.483], [0.1, 8.647, 12.557], [8.206, 0.493, 6.201], [6.148, 6.028, 7.648], [2.323, 3.877, 9.341], [6.993, 0.261, 7.296], [2.296, 7.341, 12.727], [4.051, 2.913, 15.649], [1.627, 2.932, 8.246], [8.802, 3.104, 6.724], [10.321, 9.607, 10.045], [5.395, 8.51, 7.229], [6.852, 3.969, 9.15], [9.164, 3.17, 10.585], [3.976, 6.44, 10.338], [9.749, 0.4, 6.716], [2.838, 5.842, 6.371], [1.547, 3.487, 13.743], [8.074, 6.476, 10.938], [6.452, 6.419, 11.128], [6.639, 9.308, 7.965], [1.596, 1.596, 6.025], [2.988, 6.06, 13.43], [2.412, 4.269, 6.086], [4.52, 5.99, 12.887], [7.329, 1.521, 10.359], [9.667, 7.594, 5.722], [8.064, 9.692, 5.207], [2.602, 6.63, 9.5], [0.899, 9.18, 8.967], [7.376, 5.182, 8.217], [8.287, 6.015, 9.333], [0.344, 4.104, 14.604], [2.238, 4.714, 12.917], [4.52, 6.563, 21.982], [4.189, 8.312, 23.793], [3.041, 10.062, 23.367], [6.998, 4.813, 23.747], [5.949, 6.591, 18.239], [9.442, 8.315, 23.79], [7.041, 10.066, 21.787], [7.766, 4.858, 15.675], [0.377, 1.313, 22.26], [8.075, 2.625, 17.601], [5.634, 4.812, 22.268], [8.276, 9.535, 17.706], [3.044, 3.062, 23.364], [1.746, 4.818, 23.743], [8.397, 1.208, 19.674], [7.047, 6.557, 21.785], [5.53, 2.766, 14.848], [7.307, 9.993, 19.698], [4.517, 3.063, 21.974], [4.515, 10.065, 21.982], [9.768, 6.566, 21.977], [1.745, 1.313, 23.733], [9.442, 4.818, 23.793], [1.852, 10.102, 19.642], [3.312, 9.942, 18.253], [8.297, 6.563, 23.37], [5.632, 1.315, 22.272], [9.44, 1.308, 23.788], [8.295, 3.064, 23.375], [9.563, 1.352, 16.013], [1.792, 3.067, 21.781], [1.651, 3.159, 19.702], [4.705, 4.934, 18.276], [7.047, 3.063, 21.789], [3.421, 6.693, 17.992], [9.768, 3.067, 21.985], [0.578, 1.335, 20.102], [6.65, 9.278, 16.379], [9.761, 10.063, 21.972], [7.0, 8.312, 23.739], [9.83, 8.3, 18.43], [1.792, 10.06, 21.78], [1.796, 6.562, 21.78], [7.209, 2.984, 19.562], [7.383, 6.343, 19.676], [4.186, 1.317, 23.793], [4.577, 8.304, 18.634], [3.044, 6.562, 23.368], [3.058, 4.639, 19.376], [4.547, 1.188, 18.436], [1.939, 6.555, 19.577], [4.708, 8.504, 16.457], [0.683, 4.935, 20.162], [8.602, 6.631, 17.806], [0.382, 4.817, 22.266], [3.074, 8.226, 20.007], [1.748, 8.315, 23.737], [6.924, 0.491, 15.446], [0.58, 8.311, 20.097], [8.295, 10.062, 23.369], [6.998, 1.317, 23.748], [7.734, 2.337, 15.663], [5.879, 10.044, 18.174], [4.188, 4.808, 23.788], [0.381, 8.316, 22.262], [5.63, 8.314, 22.268], [5.838, 4.838, 20.126], [5.872, 1.196, 20.131], [5.888, 8.391, 20.172], [0.568, 3.054, 17.994], [0.401, 10.07, 18.149], [5.553, 3.03, 18.318], [0.814, 2.393, 12.768], [5.531, 1.386, 13.359], [8.324, 4.622, 19.628], [9.768, 1.428, 18.166], [9.091, 4.912, 13.969], [0.172, 4.802, 16.895], [8.442, 8.204, 19.909], [3.01, 1.574, 19.594], [9.372, 2.061, 12.222], [2.895, 6.298, 15.01], [2.794, 2.814, 14.579], [0.942, 7.106, 17.82], [1.501, 8.83, 14.842], [8.406, 2.905, 13.795], [3.927, 1.624, 16.599], [2.767, 7.682, 16.276], [2.434, 1.066, 11.578], [0.268, 10.408, 15.348]]}, "structure_after_r2SCAN": {"cell_angstrom": [10.5, 10.5, 29.0], "elements": "O Si Si O O Si Si O O Si O O O O O O Si Si O O O O O Si O O O O O Si O O Si Si Si O O O O O Si O Si O O Si O Si O O O O O O Si Si Si O Si O Si O O O O O Si Si Si O O O O O Hf O O O O O Hf O Hf O Hf O O O O Hf O O O O O Hf O Hf Hf O Hf O O Hf Hf O O O O Hf O O Hf O O Hf Hf O Hf Hf O Hf Hf O O O Hf O O O O Hf O Hf O O Hf Hf O O O O O O O Hg O Sc Sc Hg O O Sc O O O O O O Sc Hg Hg", "tags": "100010010110110111110011000011111010011100101100100110011100101100100111222212212121221211222221122221211212112212211212111111212112211222111111111111111111111111", "positions_angstrom": [[2.787, 2.866, 10.617], [0.858, 0.258, 6.593], [0.683, 7.931, 6.246], [0.767, 7.976, 7.876], [7.083, 7.488, 15.486], [5.648, 7.048, 6.5], [1.409, 3.101, 6.658], [2.446, 9.893, 12.596], [6.904, 7.275, 5.448], [4.438, 3.095, 10.122], [8.945, 0.058, 12.032], [8.52, 2.298, 8.121], [5.102, 4.058, 11.215], [9.438, 6.269, 15.345], [2.857, 6.079, 7.965], [4.891, 1.586, 9.838], [1.517, 8.668, 13.054], [7.942, 6.234, 16.049], [8.414, 8.063, 10.975], [3.754, 4.155, 16.326], [10.346, 3.455, 6.4], [1.143, 9.414, 5.712], [1.657, 5.262, 9.876], [9.474, 9.199, 11.394], [4.306, 6.373, 5.844], [8.108, 4.556, 6.899], [7.948, 8.412, 7.532], [8.141, 2.042, 5.648], [5.599, -0.008, 11.826], [7.976, 2.794, 9.565], [8.731, 5.661, 12.081], [2.055, 8.173, 9.769], [4.991, 5.723, 11.382], [8.178, 8.204, 5.912], [6.033, 0.521, 10.383], [1.36, 10.481, 8.116], [1.685, 6.778, 5.718], [3.899, 3.938, 8.856], [6.233, 9.692, 9.471], [0.044, 8.578, 12.426], [8.206, 0.493, 6.201], [6.148, 6.028, 7.648], [2.309, 3.877, 9.347], [6.993, 0.261, 7.296], [2.251, 7.308, 12.634], [3.826, 2.795, 15.498], [1.627, 2.932, 8.246], [8.802, 3.104, 6.724], [10.276, 9.608, 9.995], [5.395, 8.51, 7.229], [6.852, 3.969, 9.15], [9.14, 3.193, 10.561], [3.949, 6.408, 10.337], [9.749, 0.4, 6.716], [2.838, 5.842, 6.371], [1.41, 3.467, 13.6], [8.026, 6.474, 10.896], [6.41, 6.383, 11.107], [6.639, 9.308, 7.965], [1.596, 1.596, 6.025], [2.882, 6.006, 13.356], [2.412, 4.269, 6.086], [4.444, 5.934, 12.883], [7.314, 1.518, 10.345], [9.667, 7.594, 5.722], [8.064, 9.692, 5.207], [2.582, 6.624, 9.501], [0.899, 9.18, 8.967], [7.376, 5.182, 8.217], [8.279, 6.024, 9.302], [0.227, 4.079, 14.488], [2.132, 4.683, 12.783], [4.105, 6.444, 21.8], [3.775, 8.193, 23.611], [2.626, 9.944, 23.185], [6.584, 4.694, 23.565], [5.581, 6.479, 18.062], [9.028, 8.196, 23.608], [6.626, 9.947, 21.606], [7.521, 4.716, 15.528], [-0.037, 1.194, 22.079], [7.729, 2.51, 17.451], [5.219, 4.693, 22.087], [7.905, 9.405, 17.525], [2.629, 2.943, 23.183], [1.332, 4.699, 23.561], [8.005, 1.083, 19.505], [6.632, 6.438, 21.604], [5.34, 2.708, 14.765], [6.927, 9.876, 19.536], [4.102, 2.944, 21.792], [4.101, 9.946, 21.801], [9.354, 6.447, 21.796], [1.33, 1.194, 23.551], [9.027, 4.699, 23.612], [1.472, 9.989, 19.459], [2.927, 9.812, 18.062], [7.882, 6.444, 23.188], [5.217, 1.196, 22.09], [9.025, 1.19, 23.607], [7.881, 2.945, 23.194], [9.278, 1.237, 15.873], [1.377, 2.948, 21.599], [1.27, 3.047, 19.526], [4.33, 4.827, 18.126], [6.633, 2.944, 21.607], [3.05, 6.58, 17.85], [9.353, 2.948, 21.803], [0.179, 1.219, 19.902], [6.317, 9.185, 16.197], [9.347, 9.944, 21.79], [6.586, 8.193, 23.557], [9.448, 8.178, 18.26], [1.377, 9.941, 21.598], [1.381, 6.443, 21.599], [6.822, 2.864, 19.405], [6.998, 6.232, 19.511], [3.772, 1.198, 23.611], [4.212, 8.191, 18.479], [2.629, 6.443, 23.186], [2.673, 4.519, 19.206], [4.179, 1.058, 18.26], [1.56, 6.437, 19.422], [4.368, 8.397, 16.288], [0.292, 4.822, 19.973], [8.245, 6.503, 17.646], [-0.032, 4.698, 22.084], [2.697, 8.122, 19.841], [1.334, 8.196, 23.556], [6.657, 0.392, 15.258], [0.194, 8.192, 19.912], [7.88, 9.943, 23.187], [6.583, 1.198, 23.566], [7.477, 2.277, 15.52], [5.515, 9.925, 17.992], [3.774, 4.69, 23.606], [-0.033, 8.197, 22.08], [5.215, 8.195, 22.087], [5.441, 4.732, 19.948], [5.47, 1.064, 19.952], [5.512, 8.272, 19.998], [0.221, 2.937, 17.805], [0.033, 9.94, 17.955], [5.173, 2.908, 18.165], [0.674, 2.381, 12.619], [5.411, 1.295, 13.303], [7.922, 4.506, 19.472], [9.419, 1.32, 18.026], [8.945, 4.841, 13.876], [-0.071, 4.778, 16.797], [8.065, 8.094, 19.74], [2.613, 1.451, 19.378], [9.233, 2.007, 12.152], [2.675, 6.208, 14.918], [2.652, 2.702, 14.345], [0.56, 6.969, 17.652], [1.335, 8.817, 14.711], [8.242, 2.846, 13.67], [3.664, 1.465, 16.379], [2.474, 7.627, 16.146], [2.335, 1.068, 11.586], [0.03, 10.321, 15.246]]}, "run_times": ["melt and quench of 2 cells with the learned potential PET-MAD, 64 runs (162 atoms): 2,800 to 8,957 s each on 4 vCPUs (AMD EPYC, Intel Xeon).", "r²SCAN relaxation, 122 runs (162 atoms): 133 to 1,452 s each on 16 vCPUs (AMD EPYC, Intel Xeon).", "HSE06 single point, 2 runs (162 atoms): 422 to 810 s each on 16 vCPUs (AMD EPYC, Intel Xeon)."]}